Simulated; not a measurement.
{"formula": "RhSF", "space_group": "P3m1", "property": "point defect", "of": {"defect": "O on S's site"}, "method": {"name": "r²SCAN+rVV10 supercell at one k-point, searched from several starting structures in PBEsol, corrected for its size, and set against HSE06's band edges", "program": "VASP 6.6.1, with our DFT code for the band edges and the permittivity, and pydefect 0.10.1 for the correction"}, "notes": ["Charges from +2 to −2 were calculated, in a supercell of 54 atoms whose images lie 9.8 Å apart. There, at one mean-value k-point, away from Γ, VASP relaxed 16 defect structures with PBEsol, and then, with r²SCAN+rVV10, the best at each charge that the defect held. A relaxation stops, often at its first step in the second functional, once it is predicted to gain under 4 meV more in the first or 8 meV in the second, and that gain is counted. One that runs out of steps may have up to 50 meV left. The size correction (after Kumagai and Oba) uses a static permittivity of 5.0 to 17.5 by axis.", "An electron that might trap itself beside it wasn't sought. Only the nearest neighbours are listed, so longer bonds may be left out.", "The remaining notes are on the crystal's structure and ground state.", "In our tests on compounds of Rh, Ir, Pd, Pt or Au with oxygen or a halogen, the gap in r²SCAN+rVV10 was typically 30 to 50% narrower than HSE06's, which may itself be too wide."], "caution": "Some of these results are doubtful; see the notes after them.", "values": {"stable_charges": null, "transition_levels": null, "formation_energy_with_fermi_level_at_valence_band_top_eV": null, "formation_energy_with_fermi_level_in_mid_gap_eV": null}, "structure": {"cell": {"a": 3.276, "c": 4.817}, "sites": [["Rh", "1a", 0, 0, 0], ["S", "1b", "1/3", "2/3", 0.2467], ["F", "1c", "2/3", "1/3", 0.7524]], "relaxed_in": "r²SCAN+rVV10", "starting_structure": "a guess, made by putting other elements into another crystal's structure, and relaxing or resizing it with learned potentials"}, "ground_state": {"method": "r²SCAN+rVV10", "program": "our DFT code", "energy_above_hull_meV_per_atom": 0, "magnetic_order": "none"}, "notes_on_the_results": {"notes": ["The band edges are HSE06's, by our DFT code, 2.0 eV apart. Aligned by the mean electrostatic potential, HSE06's valence-band top lies 0.64 eV below r²SCAN+rVV10's, and its conduction-band bottom 0.24 eV above r²SCAN+rVV10's, whose gap is 1.17 eV with the supercell's settings. Unless it is said below, a deep level stays put while those edges move, so its depth changes by that edge's shift.", "The defect's levels aren't settled, since the search for a trapped hole found only one that has at most a quarter of its orbital on any one atom, and whose depth this method can't give.", "What follows is what came out all the same, and none of it is settled. As the Fermi level rises through the gap, the defect's charge goes from 0 to −1. (0/−1) lies 1.94 eV above the valence-band top and 0.10 eV below the conduction-band bottom.", "At a charge of 0, it has 3 Rh at 2.02 Å, where S had 3 Rh at 2.23 Å, and lies 0.4 Å off the site. At a charge of −1, with one unpaired electron and 72% of the atoms' spin on three Rh, it has 3 Rh at 2.03 Å, where S had 3 Rh at 2.23 Å, and lies 0.4 Å off the site.", "Formation energy, not settled: 0.54 eV with the Fermi level in mid-gap (0.54 eV at the valence-band top and 0.44 eV at the conduction-band bottom), under the conditions of growth that favour the defect most, with chemical potentials, counted from the elements at 0 K, of −1.52 eV for O and −1.16 eV for S, in equilibrium with solid RhF₃ from the Materials Project and solid Rh₂O₃ from the Materials Project.", "These further numbers aren't settled. At a charge of +1 the search for a trapped hole found one that is bound by 0.01 eV, but only 20% of it lies on its leading atom. The distortion that traps the hole costs 0.25 eV, so that its light would peak at 1.79 eV."], "on_the_method": {"known_error": "This sort of defect wasn't checked systematically, but donors' levels deeper than 0.1 eV were 0.4 eV from measured ones on average, and anion vacancies' 0.6 eV; formation energies were 0.5 eV off for Schottky and Frenkel pairs, nearly all in halides, and a like calculation of neutral oxygen vacancies was 0.8 eV off."}}, "run_times": {"this_property": ["Our DFT code, r²SCAN single point, 2 runs (3 atoms): 3 s (972 k-points) and 4 s (240 k-points) on 4 vCPUs.", "Our DFT code, r²SCAN single point with band energies, 3 runs (3 atoms, 240 k-points): from 3 s (bands at 17 k-points) to 6 s (bands at 193 k-points) on 4 vCPUs (AMD EPYC), summing to 13 s.", "Our DFT code, HSE06 single point with band energies (3 atoms, 384 k-points, bands at 3 k-points): 14 s on 16 vCPUs (Intel Xeon).", "Our DFT code, r²SCAN single point with band energies (3 atoms, 450 k-points, bands at 4 k-points): 7 s on 4 vCPUs (Intel Xeon).", "Our DFT code, r²SCAN DFPT Γ-point phonons, permittivity and Born charges with their ground state (3 atoms, 384 k-points, further k-points of its own for the field's response): 19 s on 4 vCPUs (Intel Xeon).", "pydefect, finite-size charge corrections, 19 runs: 2 to 4 s each on 4 vCPUs (Intel Xeon), summing to 42 s.", "Its runs, timed or not, include those on the perfect crystal, and any on an element, but not those behind its hull of competing phases."]}}